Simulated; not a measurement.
{"formula": "PdS", "space_group": "P4_2/m", "property": "elastic stiffness", "method": {"name": "r²SCAN, from the stresses under strains of about 1% with the atoms relaxed, at 0 K", "program": "dft", "known_error": "In our tests of r²SCAN on semiconductors and insulators without moments, the bulk modulus was typically 6% from the measured one (167 crystals), and the shear modulus 4%, mostly too high (57)."}, "notes": ["The constants are the independent ones, in Voigt's notation, with x along a and y in the plane of a and b.", "The first three moduli are a polycrystal's, as Hill's means of Reuss's and Voigt's bounds, and they give the sound speeds and the Debye temperature. The hydrostatic bulk modulus is a single crystal's, in the limit of zero pressure. The minimum conductivity is Cahill's estimate of what vibrations alone would carry in the same solid fully disordered, at high temperature, and isn't the crystal's.", "An elastically stable crystal can still have unstable vibrations."], "caution": "The crystal's structure or ground state is in some doubt; see the notes after the results.", "values": {"bulk_modulus_GPa": 124, "shear_modulus_GPa": 35.8, "young_modulus_GPa": 98.0, "poisson_ratio": 0.37, "elastically_stable": true, "elastic_constants_GPa": {"C11": 181, "C12": 94.3, "C13": 91.8, "C33": 202, "C44": 25.9, "C66": 43.3, "C16": -14.9}, "density_g_per_cm3": 6.61, "hydrostatic_bulk_modulus_GPa": 124, "bulk_modulus_bounds_GPa": [124, 124], "shear_modulus_bounds_GPa": [33.5, 38.1], "universal_anisotropy_index": 0.68, "bulk_over_shear_modulus": 3.47, "young_moduli_along_x_y_z_GPa": [109, 109, 141], "linear_compressibilities_along_x_y_z_per_TPa": [2.84, 2.84, 2.37], "longitudinal_sound_speed_km_per_s": 5.1, "transverse_sound_speed_km_per_s": 2.33, "mean_sound_speed_km_per_s": 2.62, "debye_temperature_K": 301, "minimum_lattice_thermal_conductivity_W_per_m_K": 0.81}, "measured": ["Measured: density 6.731 g/cm³ (vysotskite, from unit cell).", "Measured: density 6.6 g/cm³ (298 K).", "Measured: density 6.6 g/cm³ (B34)."], "structure": {"cell": {"a": 6.474, "c": 6.636}, "sites": [["Pd", "2c", 0, 0.5, 0], ["Pd", "2e", 0, 0, 0.25], ["Pd", "4j", 0.468, 0.2574, 0], ["S", "8k", 0.193, 0.308, 0.2287]], "relaxed_in": "r²SCAN", "starting_structure": "a measured one from the Crystallography Open Database"}, "ground_state": {"method": "r²SCAN", "program": "dft", "energy_above_hull_meV_per_atom": 0, "magnetic_order": "none"}, "notes_on_the_results": {"notes": ["The remaining notes are on the crystal's structure and ground state.", "In r²SCAN, a gap as narrow as this crystal's is often half the real one, or less."]}, "run_times": {"this_property": ["r²SCAN relaxation in a fixed cell for the elastic constants, 4 runs (16 atoms, 9×9×9 k-mesh): from 67 s (4 steps) to 6.4 min (5 steps) on 16 vCPUs, summing to 15 min."]}}